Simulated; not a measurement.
{"formula": "Y2ZnAs", "space_group": "Amm2", "property": "electric field gradients and quadrupole couplings", "method": {"name": "r²SCAN", "program": "dft", "known_error": "In our tests on 74 crystals, none a known magnet or with a U, 83 quadrupole couplings lay typically 10% from the measured ones, but small ones can be far off, and in four salts with nearly degenerate d orbitals Fe's Mössbauer splittings were mostly 1.6 to 3 times too large."}, "notes": ["The gradients are for atoms at rest. Vzz is the tensor's principal value of largest size. A coupling is the size of eQVzz/h, for the isotope's tabulated quadrupole moment Q (Stone, IAEA, INDC(NDS)-0833, 2021). A site's number counts its element's sites in the structure's order.", "The gradients are those of the magnetic state, whose order, uneven filling of the orbitals or slight distortion can give a site a gradient or an asymmetry that the structure's symmetry forbids. Where it makes a site's atoms differ, the largest is given. An NQR line leaves out the hyperfine field of that order, which would split it."], "caution": "Some of these results are doubtful; see the notes after them.", "structure": {"cell": {"a": 4.011, "b": 4.182, "c": 10.855}, "sites": [["Y", "2a", 0, 0, 0], ["Y", "2b", 0.5, 0, 0.285], ["Zn", "2a", 0, 0, 0.7249], ["As", "2b", 0.5, 0, 0.5643]], "relaxed_in": "r²SCAN", "starting_structure": "a calculated one from the Alexandria database"}, "values": {"sites": {"Y1": {"Vzz_1e21_V_per_m2": -3.82, "asymmetry": 0.15}, "Y2": {"Vzz_1e21_V_per_m2": -6.0, "asymmetry": 0.66}, "Zn": {"Vzz_1e21_V_per_m2": 4.22, "asymmetry": 0.9, "isotope": "67Zn", "quadrupole_coupling_size_MHz": 12.4, "highest_NQR_line_MHz": 3.34}, "As": {"Vzz_1e21_V_per_m2": -5.39, "asymmetry": 0.47, "Vzz_axis": "along b", "isotope": "75As", "quadrupole_coupling_size_MHz": 40.5, "highest_NQR_line_MHz": 21.0}}}, "ground_state": {"method": "r²SCAN", "program": "dft", "energy_above_hull_meV_per_atom": 117, "magnetic_order": "antiferromagnetic", "kind_of_order_is_decided_in_this_method": false}, "notes_on_the_results": {"notes": ["By Löwdin's projections, As's p orbital along the axis of Vzz holds 1.38 electrons, and the two across it 1.37 each on average. These counts move charge from anions to cations, so they compare only between sites with like neighbours, and to about 0.03 electron. In our tests an imbalance of under 0.2 electron followed the gradient poorly.", "At Y1, Y2 and Zn, a coarser mesh of k-points may change the gradient by up to a quarter, or by 0.04 × 10²¹ V/m² where it is small.", "Where the asymmetry is near 1, Vzz's sign and axis say little.", "The remaining notes are on the crystal's structure and ground state.", "The magnetic order is undecided, since the lowest states are too close to rank with confidence. Only some starts reach its moments, and DFT often gives such a metal moments that the real one lacks, so this one's may not be real."]}, "run_times": {"this_property": ["r²SCAN single point with electric field gradients, 2 runs (8 atoms, spin-polarised): 78 s (1,040 k-points) and 3.2 min (2,250 k-points) on 16 vCPUs (Intel Xeon).", "r²SCAN single point (8 atoms, 1,152 k-points, spin-polarised): 87 s on 16 vCPUs (Intel Xeon).", "Together these used 95 vCPU-minutes."]}}